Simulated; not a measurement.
{"formula": "CoFeS4", "space_group": "P2_1/c", "property": "electric field gradients and quadrupole couplings", "method": {"name": "r²SCAN", "program": "dft", "known_error": "In our tests on 74 crystals, none a known magnet or with a U, 83 quadrupole couplings lay typically 10% from the measured ones, but small ones can be far off, and in four salts with nearly degenerate d orbitals Fe's Mössbauer splittings were mostly 1.6 to 3 times too large."}, "notes": ["The gradients are for atoms at rest. Vzz is the tensor's principal value of largest size. A coupling is the size of eQVzz/h, for the isotope's tabulated quadrupole moment Q (Stone, IAEA, INDC(NDS)-0833, 2021). A site's number counts its element's sites in the structure's order.", "The gradients are those of the magnetic state, whose order, uneven filling of the orbitals or slight distortion can give a site a gradient or an asymmetry that the structure's symmetry forbids. Where it makes a site's atoms differ, the largest is given. An NQR line leaves out the hyperfine field of that order, which would split it.", "The remaining notes are on the crystal's structure and ground state.", "Without a U, r²SCAN can turn an insulating sulfide or selenide with moments into a metal, as r²SCAN did GaV₄S₈ in our tests, though most such metals had no gap in HSE06 either.", "r²SCAN can give a metal moments that are too large, or that the real one lacks, and can choose the wrong order."], "caution": "Some of these results are doubtful; see the notes after them.", "values": {"sites": {"Co": {"Vzz_1e21_V_per_m2": -2.81, "asymmetry": 0.55, "Vzz_axis": "at 55° to its shortest bond (to S)", "isotope": "59Co", "quadrupole_coupling_size_MHz": 28.5, "highest_NQR_line_MHz": 5.91}, "Fe": {"Vzz_1e21_V_per_m2": -2.85, "asymmetry": 0.36}, "S1": {"Vzz_1e21_V_per_m2": 17.1, "asymmetry": 0.08, "isotope": "33S", "quadrupole_coupling_size_MHz": 28.7, "highest_NQR_line_MHz": 14.4}, "S2": {"Vzz_1e21_V_per_m2": 16.9, "asymmetry": 0.05, "isotope": "33S", "quadrupole_coupling_size_MHz": 28.4, "highest_NQR_line_MHz": 14.2}}}, "structure": {"cell": {"a": 5.448, "b": 5.474, "c": 5.482, "beta": 90.3}, "sites": [["Co", "2a", 0, 0, 0], ["Fe", "2d", 0.5, 0, 0.5], ["S", "4e", 0.116, 0.1094, 0.6075], ["S", "4e", 0.3912, 0.6156, 0.6153]], "relaxed_in": "r²SCAN", "starting_structure": "a calculated one from the Materials Project"}, "ground_state": {"method": "r²SCAN", "program": "dft", "energy_above_hull_meV_per_atom": 20, "magnetic_order": "ferromagnetic"}, "notes_on_the_results": {"notes": ["By Löwdin's projections, Co's d orbitals hold 7.83 electrons, and dxy + dx²−y² − (dxz + dyz)/2 − dz² is −0.12, with z along the axis of Vzz. These counts move charge from anions to cations, so they compare only between sites with like neighbours, and to about 0.03 electron. A positive imbalance makes Vzz more positive, but uneven p orbitals, which aren't counted, often outweigh it.", "At Fe, S1 and S2, a coarser mesh of k-points may change the gradient by up to a quarter, or by 0.04 × 10²¹ V/m² where it is small."]}, "run_times": {"this_property": ["r²SCAN single point with electric field gradients, 2 runs (12 atoms, spin-polarised): 47 s (540 k-points) and 79 s (1,134 k-points) on 16 vCPUs (AMD EPYC).", "r²SCAN single point (12 atoms, 588 k-points, spin-polarised): 58 s on 16 vCPUs (AMD EPYC).", "Together these used 49 vCPU-minutes."]}}